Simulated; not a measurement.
{"material": "amorphous Si₀.₇Y₀.₃O₁.₁₃N₀.₄₈ on GaN", "family": "amorphous insulators on GaN and silicon carbide", "design": {"channel": "GaN", "host": "Si", "guest": "Y", "share": 0.3, "nitrogen": 0.3}, "what": "one periodic stack of amorphous Si₀.₇Y₀.₃O₁.₁₃N₀.₄₈ and GaN(0001), with two interfaces", "formula": "Ga120Y14H18N146O57Si33", "method": "Quenched from the melt with the learned potential PET-MAD, and partly relaxed in r²SCAN with the channel's inner planes held. The barriers use this stack's line-up, HSE06 edges for the channel, and dielectric-dependent PBE0 edges for the vibrating glass. The channel is two mirrored halves, whose backs are capped with hydrogen and face each other across a gap.", "check_against_measurements": {"summary": "Barriers for holes were compared with 18 photoemission values from three groups, mostly of simple oxides on GaN. A change of insulator within one group's values was 0.63 eV off, against 1.03 eV for predicting no change, but among the metal oxides alone it was hardly better than predicting no change. Barriers for electrons failed the same check (1.6 eV off, no better than no change), and oxynitrides, the interface's own dipole and the other properties are unchecked.", "properties": {"barrier for holes": {"bar": "missed, with an error in a change of 0.63 eV, where 0.5 was allowed and predicting no change gives 1.03", "least_change_taken_as_resolved": "0.65 eV"}}, "failed": {"barrier for electrons": "an error in a change of 1.63 eV, against a bar of 0.50 and 1.60 for predicting no change"}}, "known_limit": "Against 12 measured cases on GaN and SiC, ten of this method's conduction edges were within about 0.8 eV, as often high as low. MgO's was about 3 eV too low, and that of an oxide of Al and Ti 1.5 eV too high. So a change in the barrier for electrons between insulators was no better than predicting none.", "caveats": ["By our own rule, a cell is partly crystallised if its cations' strongest Bragg peak is over half a perfect crystal's. Glassy ones have 0.15 to 0.4 of it, and some lie between.", "The hybrid's gaps of these glasses can miss those of real films by about 2 eV either way. Silica's is 9.9 eV against a measured 8.9 (Afanas'ev and Stesmans, 2000), and MgO's barriers on GaN are 2.3 eV for holes and 0.1 for electrons, against a measured 1.2 and 2.8 (Supardan and colleagues, 2019)."], "against_photoemission": "This very pair wasn't compared. In the check's SiO₂ on GaN, the barrier for holes is within 0.1 eV of the median of 2 series of measurements (whose values span 1.2 eV). Nitrogen moves the valence edge, and this design may miss by another amount.", "quench_ps": 13.8, "partly_crystallised": false, "strongest_bragg_peak_of_the_cations": 0.184, "barriers_ev": {"electrons": 2.555, "holes": 0.544}, "r2scan_gap_at_one_k_point_ev": 1.165, "largest_force_left_ev_angstrom": 0.113, "structure_from_learned_potential": {"lattice_angstrom": [[9.567, 5.524, 0.0], [-9.567, 5.524, 0.0], [0.0, 0.0, 46.738]], "sites_fractional": [["Ga", 0.9992, 0.4994, 0.6007], ["Ga", 0.1634, 0.83, 0.5993], ["Ga", 0.0034, 0.9972, 0.6022], ["Ga", 0.1747, 0.334, 0.6002], ["Ga", 0.3364, 0.6589, 0.6047], ["Ga", 0.3401, 0.1634, 0.5988], ["Ga", 0.5049, 0.501, 0.5983], ["Ga", 0.672, 0.8328, 0.597], ["Ga", 0.4991, 0.9978, 0.595], ["Ga", 0.6676, 0.3348, 0.5997], ["Ga", 0.8341, 0.6668, 0.5983], ["Ga", 0.8337, 0.1609, 0.6016], ["N", 0.1719, 0.665, 0.5888], ["N", 0.3326, 0.9936, 0.5845], ["N", 0.1698, 0.1618, 0.5879], ["N", 0.3371, 0.5019, 0.5855], ["N", 0.5005, 0.8299, 0.5882], ["N", 0.5017, 0.3321, 0.5857], ["N", 0.6689, 0.6674, 0.5842], ["N", 0.8392, 0.0002, 0.586], ["N", 0.6682, 0.1659, 0.5876], ["N", 0.8341, 0.4984, 0.5851], ["N", 0.9999, 0.8334, 0.5859], ["N", 0.0013, 0.3303, 0.5888], ["Ga", 0.168, 0.6662, 0.5458], ["Ga", 0.3321, 0.9991, 0.5433], ["Ga", 0.1664, 0.1656, 0.5452], ["Ga", 0.3338, 0.5009, 0.5446], ["Ga", 0.4988, 0.8306, 0.5446], ["Ga", 0.5004, 0.3335, 0.5442], ["Ga", 0.6671, 0.6662, 0.5434], ["Ga", 0.8351, 0.0006, 0.5445], ["Ga", 0.6685, 0.1681, 0.5445], ["Ga", 0.8337, 0.5002, 0.5442], ["Ga", 0.9996, 0.8338, 0.5445], ["Ga", 0.0003, 0.3332, 0.5456], ["N", 0.0, 0.5, 0.5311], ["N", 0.1667, 0.8333, 0.5311], ["N", 0.0, 0.0, 0.5311], ["N", 0.1667, 0.3333, 0.5311], ["N", 0.3333, 0.6667, 0.5311], ["N", 0.3333, 0.1667, 0.5311], ["N", 0.5, 0.5, 0.5311], ["N", 0.6667, 0.8333, 0.5311], ["N", 0.5, 0.0, 0.5311], ["N", 0.6667, 0.3333, 0.5311], ["N", 0.8333, 0.6667, 0.5311], ["N", 0.8333, 0.1667, 0.5311], ["Ga", 0.0, 0.5, 0.4892], ["Ga", 0.1667, 0.8333, 0.4892], ["Ga", 0.0, 0.0, 0.4892], ["Ga", 0.1667, 0.3333, 0.4892], ["Ga", 0.3333, 0.6667, 0.4892], ["Ga", 0.3333, 0.1667, 0.4892], ["Ga", 0.5, 0.5, 0.4892], ["Ga", 0.6667, 0.8333, 0.4892], ["Ga", 0.5, 0.0, 0.4892], ["Ga", 0.6667, 0.3333, 0.4892], ["Ga", 0.8333, 0.6667, 0.4892], ["Ga", 0.8333, 0.1667, 0.4892], ["N", 0.1667, 0.6667, 0.4755], ["N", 0.3333, 1.0, 0.4755], ["N", 0.1667, 0.1667, 0.4755], ["N", 0.3333, 0.5, 0.4755], ["N", 0.5, 0.8333, 0.4755], ["N", 0.5, 0.3333, 0.4755], ["N", 0.6667, 0.6667, 0.4755], ["N", 0.8333, 1.0, 0.4755], ["N", 0.6667, 0.1667, 0.4755], ["N", 0.8333, 0.5, 0.4755], ["N", 0.0, 0.8333, 0.4755], ["N", 1.0, 0.3333, 0.4755], ["Ga", 0.1667, 0.6667, 0.4336], ["Ga", 0.3333, 1.0, 0.4336], ["Ga", 0.1667, 0.1667, 0.4336], ["Ga", 0.3333, 0.5, 0.4336], ["Ga", 0.5, 0.8333, 0.4336], ["Ga", 0.5, 0.3333, 0.4336], ["Ga", 0.6667, 0.6667, 0.4336], ["Ga", 0.8333, 1.0, 0.4336], ["Ga", 0.6667, 0.1667, 0.4336], ["Ga", 0.8333, 0.5, 0.4336], ["Ga", 0.0, 0.8333, 0.4336], ["Ga", 1.0, 0.3333, 0.4336], ["N", 0.0, 0.5, 0.4199], ["N", 0.1667, 0.8333, 0.4199], ["N", 0.0, 0.0, 0.4199], ["N", 0.1667, 0.3333, 0.4199], ["N", 0.3333, 0.6667, 0.4199], ["N", 0.3333, 0.1667, 0.4199], ["N", 0.5, 0.5, 0.4199], ["N", 0.6667, 0.8333, 0.4199], ["N", 0.5, 0.0, 0.4199], ["N", 0.6667, 0.3333, 0.4199], ["N", 0.8333, 0.6667, 0.4199], ["N", 0.8333, 0.1667, 0.4199], ["Ga", 0.0, 0.5, 0.378], ["Ga", 0.1667, 0.8333, 0.378], ["Ga", 0.0, 0.0, 0.378], ["Ga", 0.1667, 0.3333, 0.378], ["Ga", 0.3333, 0.6667, 0.378], ["Ga", 0.3333, 0.1667, 0.378], ["Ga", 0.5, 0.5, 0.378], ["Ga", 0.6667, 0.8333, 0.378], ["Ga", 0.5, 0.0, 0.378], ["Ga", 0.6667, 0.3333, 0.378], ["Ga", 0.8333, 0.6667, 0.378], ["Ga", 0.8333, 0.1667, 0.378], ["N", 0.1667, 0.6667, 0.3643], ["N", 0.3333, 1.0, 0.3643], ["N", 0.1667, 0.1667, 0.3643], ["N", 0.3333, 0.5, 0.3643], ["N", 0.5, 0.8333, 0.3643], ["N", 0.5, 0.3333, 0.3643], ["N", 0.6667, 0.6667, 0.3643], ["N", 0.8333, 1.0, 0.3643], ["N", 0.6667, 0.1667, 0.3643], ["N", 0.8333, 0.5, 0.3643], ["N", 0.0, 0.8333, 0.3643], ["N", 1.0, 0.3333, 0.3643], ["H", 0.3333, 1.0, 0.3425], ["H", 0.1667, 0.1667, 0.3425], ["H", 0.3333, 0.5, 0.3425], ["H", 0.5, 0.8333, 0.3425], ["H", 0.6667, 0.6667, 0.3425], ["H", 0.6667, 0.1667, 0.3425], ["H", 0.8333, 0.5, 0.3425], ["H", 0.0, 0.8333, 0.3425], ["H", 1.0, 0.3333, 0.3425], ["Ga", 0.0015, 0.4989, 0.0002], ["Ga", 0.1581, 0.8322, 0.0001], ["Ga", 0.998, 0.0019, 0.0026], ["Ga", 0.1669, 0.332, 0.0028], ["Ga", 0.3333, 0.6633, 0.9987], ["Ga", 0.3374, 0.1662, 0.9959], ["Ga", 0.5007, 0.5003, 0.9985], ["Ga", 0.6645, 0.832, 0.0006], ["Ga", 0.5026, 0.9999, 0.0003], ["Ga", 0.6697, 0.3352, 1.0], ["Ga", 0.828, 0.6677, 0.0003], ["Ga", 0.8347, 0.166, 0.0009], ["N", 0.1672, 0.6685, 0.0128], ["N", 0.3321, 0.9988, 0.0116], ["N", 0.1712, 0.1657, 0.013], ["N", 0.3351, 0.4987, 0.0139], ["N", 0.4949, 0.8308, 0.0136], ["N", 0.5004, 0.3324, 0.0119], ["N", 0.6623, 0.6633, 0.0151], ["N", 0.8314, 0.0007, 0.0146], ["N", 0.6681, 0.1678, 0.0144], ["N", 0.836, 0.5029, 0.0128], ["N", 0.9942, 0.8335, 0.0155], ["N", 0.9987, 0.3324, 0.0147], ["Ga", 0.1673, 0.6671, 0.055], ["Ga", 0.3333, 0.0004, 0.0546], ["Ga", 0.1684, 0.1664, 0.0555], ["Ga", 0.3351, 0.5009, 0.0555], ["Ga", 0.4989, 0.8327, 0.0554], ["Ga", 0.4997, 0.3334, 0.0545], ["Ga", 0.666, 0.6658, 0.0558], ["Ga", 0.8326, 0.9999, 0.0561], ["Ga", 0.667, 0.1669, 0.0558], ["Ga", 0.8339, 0.5007, 0.0552], ["Ga", 0.9989, 0.8327, 0.0563], ["Ga", 0.9993, 0.3332, 0.0561], ["N", 0.0, 0.5, 0.0693], ["N", 0.1667, 0.8333, 0.0693], ["N", 0.0, 0.0, 0.0693], ["N", 0.1667, 0.3333, 0.0693], ["N", 0.3333, 0.6667, 0.0693], ["N", 0.3333, 0.1667, 0.0693], ["N", 0.5, 0.5, 0.0693], ["N", 0.6667, 0.8333, 0.0693], ["N", 0.5, 0.0, 0.0693], ["N", 0.6667, 0.3333, 0.0693], ["N", 0.8333, 0.6667, 0.0693], ["N", 0.8333, 0.1667, 0.0693], ["Ga", 0.0, 0.5, 0.1111], ["Ga", 0.1667, 0.8333, 0.1111], ["Ga", 0.0, 0.0, 0.1111], ["Ga", 0.1667, 0.3333, 0.1111], ["Ga", 0.3333, 0.6667, 0.1111], ["Ga", 0.3333, 0.1667, 0.1111], ["Ga", 0.5, 0.5, 0.1111], ["Ga", 0.6667, 0.8333, 0.1111], ["Ga", 0.5, 0.0, 0.1111], ["Ga", 0.6667, 0.3333, 0.1111], ["Ga", 0.8333, 0.6667, 0.1111], ["Ga", 0.8333, 0.1667, 0.1111], ["N", 0.1667, 0.6667, 0.1248], ["N", 0.3333, 1.0, 0.1248], ["N", 0.1667, 0.1667, 0.1248], ["N", 0.3333, 0.5, 0.1248], ["N", 0.5, 0.8333, 0.1248], ["N", 0.5, 0.3333, 0.1248], ["N", 0.6667, 0.6667, 0.1248], ["N", 0.8333, 1.0, 0.1248], ["N", 0.6667, 0.1667, 0.1248], ["N", 0.8333, 0.5, 0.1248], ["N", 0.0, 0.8333, 0.1248], ["N", 1.0, 0.3333, 0.1248], ["Ga", 0.1667, 0.6667, 0.1667], ["Ga", 0.3333, 1.0, 0.1667], ["Ga", 0.1667, 0.1667, 0.1667], ["Ga", 0.3333, 0.5, 0.1667], ["Ga", 0.5, 0.8333, 0.1667], ["Ga", 0.5, 0.3333, 0.1667], ["Ga", 0.6667, 0.6667, 0.1667], ["Ga", 0.8333, 1.0, 0.1667], ["Ga", 0.6667, 0.1667, 0.1667], ["Ga", 0.8333, 0.5, 0.1667], ["Ga", 0.0, 0.8333, 0.1667], ["Ga", 1.0, 0.3333, 0.1667], ["N", 0.0, 0.5, 0.1804], ["N", 0.1667, 0.8333, 0.1804], ["N", 0.0, 0.0, 0.1804], ["N", 0.1667, 0.3333, 0.1804], ["N", 0.3333, 0.6667, 0.1804], ["N", 0.3333, 0.1667, 0.1804], ["N", 0.5, 0.5, 0.1804], ["N", 0.6667, 0.8333, 0.1804], ["N", 0.5, 0.0, 0.1804], ["N", 0.6667, 0.3333, 0.1804], ["N", 0.8333, 0.6667, 0.1804], ["N", 0.8333, 0.1667, 0.1804], ["Ga", 0.0, 0.5, 0.2223], ["Ga", 0.1667, 0.8333, 0.2223], ["Ga", 0.0, 0.0, 0.2223], ["Ga", 0.1667, 0.3333, 0.2223], ["Ga", 0.3333, 0.6667, 0.2223], ["Ga", 0.3333, 0.1667, 0.2223], ["Ga", 0.5, 0.5, 0.2223], ["Ga", 0.6667, 0.8333, 0.2223], ["Ga", 0.5, 0.0, 0.2223], ["Ga", 0.6667, 0.3333, 0.2223], ["Ga", 0.8333, 0.6667, 0.2223], ["Ga", 0.8333, 0.1667, 0.2223], ["N", 0.1667, 0.6667, 0.236], ["N", 0.3333, 1.0, 0.236], ["N", 0.1667, 0.1667, 0.236], ["N", 0.3333, 0.5, 0.236], ["N", 0.5, 0.8333, 0.236], ["N", 0.5, 0.3333, 0.236], ["N", 0.6667, 0.6667, 0.236], ["N", 0.8333, 1.0, 0.236], ["N", 0.6667, 0.1667, 0.236], ["N", 0.8333, 0.5, 0.236], ["N", 0.0, 0.8333, 0.236], ["N", 1.0, 0.3333, 0.236], ["H", 0.3333, 1.0, 0.2578], ["H", 0.1667, 0.1667, 0.2578], ["H", 0.3333, 0.5, 0.2578], ["H", 0.5, 0.8333, 0.2578], ["H", 0.6667, 0.6667, 0.2578], ["H", 0.6667, 0.1667, 0.2578], ["H", 0.8333, 0.5, 0.2578], ["H", 0.0, 0.8333, 0.2578], ["H", 1.0, 0.3333, 0.2578], ["O", 0.3626, 0.1758, 0.9566], ["Si", 0.6743, 0.6638, 0.6507], ["Si", 0.826, 0.9852, 0.6537], ["O", 0.7041, 0.8253, 0.6379], ["Si", 0.1861, 0.5911, 0.717], ["Si", 0.0884, 0.6541, 0.858], ["N", 0.8206, 0.9652, 0.6898], ["N", 0.8832, 0.0292, 0.7764], ["O", 0.8014, 0.5056, 0.6833], ["Si", 0.6889, 0.1799, 0.9504], ["Y", 0.1354, 0.2021, 0.7773], ["O", 0.9654, 0.6465, 0.8777], ["O", 0.0969, 0.8284, 0.9631], ["O", 0.1122, 0.1988, 0.7068], ["O", 0.458, 0.2689, 0.9003], ["N", 0.7666, 0.1676, 0.8022], ["O", 0.3873, 0.8835, 0.7925], ["O", 0.9675, 0.5153, 0.6387], ["O", 0.3088, 0.6156, 0.9599], ["Si", 0.971, 0.8488, 0.9511], ["Si", 0.3333, 0.1576, 0.9227], ["O", 0.3621, 0.3182, 0.7976], ["Si", 0.1044, 0.8708, 0.8267], ["Si", 0.3066, 0.9887, 0.6528], ["O", 0.2817, 0.9987, 0.9123], ["N", 0.5621, 0.2277, 0.7141], ["N", 0.3798, 0.4044, 0.6846], ["O", 0.7391, 0.5303, 0.9037], ["Y", 0.8223, 0.7373, 0.8853], ["N", 0.3319, 0.4192, 0.8595], ["Y", 0.8412, 0.587, 0.7974], ["N", 0.3189, 0.3174, 0.7439], ["O", 0.0146, 0.909, 0.8537], ["N", 0.2692, 0.0013, 0.8282], ["Si", 0.4554, 0.7945, 0.8098], ["N", 0.6105, 0.841, 0.7927], ["Si", 0.9886, 0.0089, 0.8304], ["O", 0.9151, 0.4067, 0.9005], ["O", 0.5536, 0.0309, 0.9616], ["O", 0.9815, 0.2308, 0.8783], ["Si", 0.9022, 0.565, 0.7115], ["O", 0.1631, 0.8877, 0.6362], ["Y", 0.0577, 0.9921, 0.6917], ["Y", 0.4111, 0.9965, 0.7162], ["Si", 0.6562, 0.6742, 0.9483], ["O", 0.0104, 0.9276, 0.7445], ["O", 0.7289, 0.1614, 0.859], ["Si", 0.6975, 0.2232, 0.8288], ["O", 0.9706, 0.8457, 0.9166], ["O", 0.7995, 0.103, 0.6395], ["N", 0.5249, 0.5225, 0.6383], ["O", 0.91, 0.4425, 0.7913], ["O", 0.7691, 0.2658, 0.7493], ["O", 0.9901, 0.9997, 0.9615], ["N", 0.6523, 0.813, 0.9618], ["Y", 0.5002, 0.2945, 0.6743], ["Si", 0.667, 0.823, 0.701], ["O", 0.2182, 0.2039, 0.9145], ["Si", 0.0486, 0.4027, 0.8871], ["O", 0.2508, 0.66, 0.7471], ["O", 0.4, 0.9048, 0.652], ["O", 0.1688, 0.7145, 0.9236], ["O", 0.1157, 0.1673, 0.8267], ["Si", 0.0737, 0.8173, 0.743], ["Si", 0.8305, 0.0952, 0.8672], ["O", 0.6865, 0.3619, 0.6393], ["N", 0.0304, 0.3234, 0.7651], ["O", 0.2031, 0.4529, 0.7115], ["Si", 0.1655, 0.4837, 0.9486], ["Y", 0.1453, 0.5958, 0.7869], ["N", 0.0115, 0.5043, 0.7123], ["O", 0.407, 0.6725, 0.8721], ["O", 0.978, 0.0044, 0.643], ["Si", 0.364, 0.4786, 0.6538], ["O", 0.6612, 0.6867, 0.6848], ["Si", 0.827, 0.5112, 0.6492], ["N", 0.1621, 0.4284, 0.9142], ["Si", 0.7636, 0.0067, 0.8015], ["Si", 0.9099, 0.893, 0.7739], ["O", 0.8268, 0.1634, 0.9595], ["Si", 0.6626, 0.3311, 0.7401], ["Si", 0.3993, 0.8148, 0.8689], ["O", 0.2356, 0.9214, 0.7413], ["O", 0.4352, 0.8843, 0.9016], ["Y", 0.3892, 0.4498, 0.9052], ["N", 0.2379, 0.7969, 0.8701], ["O", 0.7957, 0.9913, 0.8944], ["O", 0.0221, 0.7001, 0.767], ["O", 0.2702, 0.7209, 0.6934], ["N", 0.3569, 0.6347, 0.6458], ["N", 0.2895, 0.0443, 0.6846], ["N", 0.8199, 0.6915, 0.9591], ["Si", 0.4467, 0.3943, 0.7683], ["O", 0.5295, 0.1523, 0.8216], ["O", 0.6729, 0.1562, 0.9165], ["Y", 0.3339, 0.2385, 0.8402], ["O", 0.0273, 0.4918, 0.9601], ["O", 0.5793, 0.3607, 0.7669], ["O", 0.5275, 0.5198, 0.9583], ["O", 0.7336, 0.3789, 0.838], ["N", 0.0165, 0.9199, 0.8024], ["O", 0.7811, 0.499, 0.736], ["Y", 0.6191, 0.9135, 0.9263], ["Si", 0.8748, 0.294, 0.7778], ["N", 0.8136, 0.6526, 0.6385], ["N", 0.057, 0.6988, 0.8242], ["Y", 0.69, 0.3306, 0.8892], ["O", 0.9928, 0.7408, 0.712], ["N", 0.1218, 0.5119, 0.8578], ["O", 0.5346, 0.8394, 0.6881], ["N", 0.3304, 0.6264, 0.8158], ["O", 0.2311, 0.3519, 0.6372], ["O", 0.4034, 0.138, 0.6347], ["O", 0.6345, 0.7906, 0.7349], ["Y", 0.9648, 0.2822, 0.7196], ["Si", 0.2975, 0.5442, 0.8489], ["O", 0.6263, 0.6898, 0.9135], ["Si", 0.3895, 0.7652, 0.6686], ["Si", 0.4067, 0.9861, 0.8207], ["Si", 0.6283, 0.7279, 0.7677], ["O", 0.5064, 0.5642, 0.7696], ["O", 0.1467, 0.3357, 0.9635], ["Y", 0.0229, 0.1756, 0.9293], ["Y", 0.944, 0.5909, 0.9276], ["Si", 0.2691, 0.3458, 0.7123], ["N", 0.7772, 0.7291, 0.7748], ["Si", 0.2635, 0.8484, 0.9056], ["N", 0.486, 0.904, 0.8396], ["N", 0.8335, 0.0047, 0.8364], ["O", 0.7027, 0.3249, 0.961]]}, "structure_after_r2scan": {"lattice_angstrom": [[9.567, 5.524, 0.0], [-9.567, 5.524, 0.0], [0.0, 0.0, 46.738]], "sites_fractional": [["Ga", 0.9985, 0.4996, 0.6012], ["Ga", 0.1633, 0.8311, 0.5995], ["Ga", 0.0033, 0.9979, 0.6024], ["Ga", 0.174, 0.3342, 0.6006], ["Ga", 0.3353, 0.659, 0.6049], ["Ga", 0.34, 0.1636, 0.5987], ["Ga", 0.5041, 0.5013, 0.5986], ["Ga", 0.6714, 0.8327, 0.5973], ["Ga", 0.4981, 0.998, 0.5966], ["Ga", 0.667, 0.3349, 0.6003], ["Ga", 0.8334, 0.667, 0.5986], ["Ga", 0.8325, 0.1604, 0.6018], ["N", 0.1709, 0.6653, 0.5888], ["N", 0.3328, 0.9939, 0.5845], ["N", 0.1697, 0.1627, 0.5878], ["N", 0.3365, 0.5022, 0.5856], ["N", 0.4999, 0.8306, 0.5884], ["N", 0.5018, 0.3327, 0.5858], ["N", 0.6683, 0.6676, 0.5842], ["N", 0.8386, 0.0, 0.586], ["N", 0.6673, 0.1657, 0.5878], ["N", 0.8337, 0.4987, 0.5852], ["N", 0.9994, 0.8338, 0.586], ["N", 0.0004, 0.3303, 0.5889], ["Ga", 0.1678, 0.6663, 0.546], ["Ga", 0.3325, 0.9991, 0.5435], ["Ga", 0.1664, 0.1657, 0.5454], ["Ga", 0.3338, 0.5009, 0.5448], ["Ga", 0.4988, 0.8312, 0.545], ["Ga", 0.5006, 0.3338, 0.5444], ["Ga", 0.667, 0.6662, 0.5436], ["Ga", 0.8351, 0.0006, 0.5447], ["Ga", 0.6678, 0.1677, 0.5449], ["Ga", 0.8336, 0.5002, 0.5444], ["Ga", 0.9995, 0.8339, 0.5447], ["Ga", 0.0002, 0.3332, 0.5459], ["N", 0.0, 0.5, 0.5311], ["N", 0.1667, 0.8333, 0.5311], ["N", 0.0, 0.0, 0.5311], ["N", 0.1667, 0.3333, 0.5311], ["N", 0.3333, 0.6667, 0.5311], ["N", 0.3333, 0.1667, 0.5311], ["N", 0.5, 0.5, 0.5311], ["N", 0.6667, 0.8333, 0.5311], ["N", 0.5, 0.0, 0.5311], ["N", 0.6667, 0.3333, 0.5311], ["N", 0.8333, 0.6667, 0.5311], ["N", 0.8333, 0.1667, 0.5311], ["Ga", 0.0, 0.5, 0.4892], ["Ga", 0.1667, 0.8333, 0.4892], ["Ga", 0.0, 0.0, 0.4892], ["Ga", 0.1667, 0.3333, 0.4892], ["Ga", 0.3333, 0.6667, 0.4892], ["Ga", 0.3333, 0.1667, 0.4892], ["Ga", 0.5, 0.5, 0.4892], ["Ga", 0.6667, 0.8333, 0.4892], ["Ga", 0.5, 0.0, 0.4892], ["Ga", 0.6667, 0.3333, 0.4892], ["Ga", 0.8333, 0.6667, 0.4892], ["Ga", 0.8333, 0.1667, 0.4892], ["N", 0.1667, 0.6667, 0.4755], ["N", 0.3333, 1.0, 0.4755], ["N", 0.1667, 0.1667, 0.4755], ["N", 0.3333, 0.5, 0.4755], ["N", 0.5, 0.8333, 0.4755], ["N", 0.5, 0.3333, 0.4755], ["N", 0.6667, 0.6667, 0.4755], ["N", 0.8333, 1.0, 0.4755], ["N", 0.6667, 0.1667, 0.4755], ["N", 0.8333, 0.5, 0.4755], ["N", 0.0, 0.8333, 0.4755], ["N", 1.0, 0.3333, 0.4755], ["Ga", 0.1667, 0.6667, 0.4336], ["Ga", 0.3333, 1.0, 0.4336], ["Ga", 0.1667, 0.1667, 0.4336], ["Ga", 0.3333, 0.5, 0.4336], ["Ga", 0.5, 0.8333, 0.4336], ["Ga", 0.5, 0.3333, 0.4336], ["Ga", 0.6667, 0.6667, 0.4336], ["Ga", 0.8333, 1.0, 0.4336], ["Ga", 0.6667, 0.1667, 0.4336], ["Ga", 0.8333, 0.5, 0.4336], ["Ga", 0.0, 0.8333, 0.4336], ["Ga", 1.0, 0.3333, 0.4336], ["N", 0.0, 0.5, 0.4199], ["N", 0.1667, 0.8333, 0.4199], ["N", 0.0, 0.0, 0.4199], ["N", 0.1667, 0.3333, 0.4199], ["N", 0.3333, 0.6667, 0.4199], ["N", 0.3333, 0.1667, 0.4199], ["N", 0.5, 0.5, 0.4199], ["N", 0.6667, 0.8333, 0.4199], ["N", 0.5, 0.0, 0.4199], ["N", 0.6667, 0.3333, 0.4199], ["N", 0.8333, 0.6667, 0.4199], ["N", 0.8333, 0.1667, 0.4199], ["Ga", 0.0, 0.5, 0.378], ["Ga", 0.1667, 0.8333, 0.378], ["Ga", 0.0, 0.0, 0.378], ["Ga", 0.1667, 0.3333, 0.378], ["Ga", 0.3333, 0.6667, 0.378], ["Ga", 0.3333, 0.1667, 0.378], ["Ga", 0.5, 0.5, 0.378], ["Ga", 0.6667, 0.8333, 0.378], ["Ga", 0.5, 0.0, 0.378], ["Ga", 0.6667, 0.3333, 0.378], ["Ga", 0.8333, 0.6667, 0.378], ["Ga", 0.8333, 0.1667, 0.378], ["N", 0.1667, 0.6667, 0.3643], ["N", 0.3333, 1.0, 0.3643], ["N", 0.1667, 0.1667, 0.3643], ["N", 0.3333, 0.5, 0.3643], ["N", 0.5, 0.8333, 0.3643], ["N", 0.5, 0.3333, 0.3643], ["N", 0.6667, 0.6667, 0.3643], ["N", 0.8333, 1.0, 0.3643], ["N", 0.6667, 0.1667, 0.3643], ["N", 0.8333, 0.5, 0.3643], ["N", 0.0, 0.8333, 0.3643], ["N", 1.0, 0.3333, 0.3643], ["H", 0.3333, 1.0, 0.3425], ["H", 0.1667, 0.1667, 0.3425], ["H", 0.3333, 0.5, 0.3425], ["H", 0.5, 0.8333, 0.3425], ["H", 0.6667, 0.6667, 0.3425], ["H", 0.6667, 0.1667, 0.3425], ["H", 0.8333, 0.5, 0.3425], ["H", 0.0, 0.8333, 0.3425], ["H", 1.0, 0.3333, 0.3425], ["Ga", 0.001, 0.5004, 0.0003], ["Ga", 0.1579, 0.8339, 0.0001], ["Ga", 0.9979, 0.0032, 0.0024], ["Ga", 0.1664, 0.3334, 0.0025], ["Ga", 0.3326, 0.6643, 0.9987], ["Ga", 0.337, 0.1676, 0.9962], ["Ga", 0.5008, 0.5018, 0.9986], ["Ga", 0.664, 0.8336, 0.0003], ["Ga", 0.5022, 0.0012, 0.0003], ["Ga", 0.6692, 0.3362, 0.0], ["Ga", 0.8277, 0.6698, 0.0002], ["Ga", 0.8342, 0.1677, 0.0009], ["N", 0.1668, 0.6699, 0.0129], ["N", 0.332, 0.0001, 0.0118], ["N", 0.171, 0.1673, 0.013], ["N", 0.3349, 0.4997, 0.0139], ["N", 0.4946, 0.832, 0.0136], ["N", 0.5003, 0.3337, 0.0121], ["N", 0.6623, 0.6651, 0.0151], ["N", 0.8315, 0.0023, 0.0146], ["N", 0.6679, 0.169, 0.0146], ["N", 0.8356, 0.5044, 0.0129], ["N", 0.9941, 0.8351, 0.0155], ["N", 0.9984, 0.3339, 0.0148], ["Ga", 0.1674, 0.6675, 0.0549], ["Ga", 0.3332, 0.0004, 0.0544], ["Ga", 0.1683, 0.1666, 0.0553], ["Ga", 0.3349, 0.5009, 0.0554], ["Ga", 0.4989, 0.8328, 0.0552], ["Ga", 0.4997, 0.3335, 0.0545], ["Ga", 0.666, 0.6661, 0.0557], ["Ga", 0.8326, 1.0, 0.0559], ["Ga", 0.667, 0.167, 0.0557], ["Ga", 0.8338, 0.5009, 0.0551], ["Ga", 0.9988, 0.8329, 0.0562], ["Ga", 0.9992, 0.3332, 0.0561], ["N", 0.0, 0.5, 0.0693], ["N", 0.1667, 0.8333, 0.0693], ["N", 0.0, 0.0, 0.0693], ["N", 0.1667, 0.3333, 0.0693], ["N", 0.3333, 0.6667, 0.0693], ["N", 0.3333, 0.1667, 0.0693], ["N", 0.5, 0.5, 0.0693], ["N", 0.6667, 0.8333, 0.0693], ["N", 0.5, 0.0, 0.0693], ["N", 0.6667, 0.3333, 0.0693], ["N", 0.8333, 0.6667, 0.0693], ["N", 0.8333, 0.1667, 0.0693], ["Ga", 0.0, 0.5, 0.1111], ["Ga", 0.1667, 0.8333, 0.1111], ["Ga", 0.0, 0.0, 0.1111], ["Ga", 0.1667, 0.3333, 0.1111], ["Ga", 0.3333, 0.6667, 0.1111], ["Ga", 0.3333, 0.1667, 0.1111], ["Ga", 0.5, 0.5, 0.1111], ["Ga", 0.6667, 0.8333, 0.1111], ["Ga", 0.5, 0.0, 0.1111], ["Ga", 0.6667, 0.3333, 0.1111], ["Ga", 0.8333, 0.6667, 0.1111], ["Ga", 0.8333, 0.1667, 0.1111], ["N", 0.1667, 0.6667, 0.1248], ["N", 0.3333, 1.0, 0.1248], ["N", 0.1667, 0.1667, 0.1248], ["N", 0.3333, 0.5, 0.1248], ["N", 0.5, 0.8333, 0.1248], ["N", 0.5, 0.3333, 0.1248], ["N", 0.6667, 0.6667, 0.1248], ["N", 0.8333, 1.0, 0.1248], ["N", 0.6667, 0.1667, 0.1248], ["N", 0.8333, 0.5, 0.1248], ["N", 0.0, 0.8333, 0.1248], ["N", 1.0, 0.3333, 0.1248], ["Ga", 0.1667, 0.6667, 0.1667], ["Ga", 0.3333, 1.0, 0.1667], ["Ga", 0.1667, 0.1667, 0.1667], ["Ga", 0.3333, 0.5, 0.1667], ["Ga", 0.5, 0.8333, 0.1667], ["Ga", 0.5, 0.3333, 0.1667], ["Ga", 0.6667, 0.6667, 0.1667], ["Ga", 0.8333, 1.0, 0.1667], ["Ga", 0.6667, 0.1667, 0.1667], ["Ga", 0.8333, 0.5, 0.1667], ["Ga", 0.0, 0.8333, 0.1667], ["Ga", 1.0, 0.3333, 0.1667], ["N", 0.0, 0.5, 0.1804], ["N", 0.1667, 0.8333, 0.1804], ["N", 0.0, 0.0, 0.1804], ["N", 0.1667, 0.3333, 0.1804], ["N", 0.3333, 0.6667, 0.1804], ["N", 0.3333, 0.1667, 0.1804], ["N", 0.5, 0.5, 0.1804], ["N", 0.6667, 0.8333, 0.1804], ["N", 0.5, 0.0, 0.1804], ["N", 0.6667, 0.3333, 0.1804], ["N", 0.8333, 0.6667, 0.1804], ["N", 0.8333, 0.1667, 0.1804], ["Ga", 0.0, 0.5, 0.2223], ["Ga", 0.1667, 0.8333, 0.2223], ["Ga", 0.0, 0.0, 0.2223], ["Ga", 0.1667, 0.3333, 0.2223], ["Ga", 0.3333, 0.6667, 0.2223], ["Ga", 0.3333, 0.1667, 0.2223], ["Ga", 0.5, 0.5, 0.2223], ["Ga", 0.6667, 0.8333, 0.2223], ["Ga", 0.5, 0.0, 0.2223], ["Ga", 0.6667, 0.3333, 0.2223], ["Ga", 0.8333, 0.6667, 0.2223], ["Ga", 0.8333, 0.1667, 0.2223], ["N", 0.1667, 0.6667, 0.236], ["N", 0.3333, 1.0, 0.236], ["N", 0.1667, 0.1667, 0.236], ["N", 0.3333, 0.5, 0.236], ["N", 0.5, 0.8333, 0.236], ["N", 0.5, 0.3333, 0.236], ["N", 0.6667, 0.6667, 0.236], ["N", 0.8333, 1.0, 0.236], ["N", 0.6667, 0.1667, 0.236], ["N", 0.8333, 0.5, 0.236], ["N", 0.0, 0.8333, 0.236], ["N", 1.0, 0.3333, 0.236], ["H", 0.3333, 1.0, 0.2578], ["H", 0.1667, 0.1667, 0.2578], ["H", 0.3333, 0.5, 0.2578], ["H", 0.5, 0.8333, 0.2578], ["H", 0.6667, 0.6667, 0.2578], ["H", 0.6667, 0.1667, 0.2578], ["H", 0.8333, 0.5, 0.2578], ["H", 0.0, 0.8333, 0.2578], ["H", 1.0, 0.3333, 0.2578], ["O", 0.3629, 0.1763, 0.9572], ["Si", 0.6728, 0.6633, 0.6509], ["Si", 0.825, 0.9845, 0.6537], ["O", 0.7032, 0.8246, 0.6378], ["Si", 0.1897, 0.6006, 0.7176], ["Si", 0.0824, 0.6549, 0.8578], ["N", 0.8201, 0.9638, 0.6895], ["N", 0.8784, 0.0332, 0.7766], ["O", 0.8034, 0.5093, 0.6836], ["Si", 0.6872, 0.1805, 0.9502], ["Y", 0.1324, 0.2063, 0.7775], ["O", 0.9604, 0.6467, 0.8779], ["O", 0.097, 0.8334, 0.9634], ["O", 0.1094, 0.2058, 0.7072], ["O", 0.4561, 0.2703, 0.9012], ["N", 0.7606, 0.1716, 0.8021], ["O", 0.3779, 0.884, 0.7931], ["O", 0.9662, 0.5139, 0.6391], ["O", 0.3046, 0.6149, 0.9602], ["Si", 0.9704, 0.8515, 0.9509], ["Si", 0.3312, 0.159, 0.9233], ["O", 0.3619, 0.3268, 0.7977], ["Si", 0.0982, 0.873, 0.8268], ["Si", 0.3057, 0.991, 0.6528], ["O", 0.2766, 0.9998, 0.9128], ["N", 0.5595, 0.2331, 0.7144], ["N", 0.3775, 0.4075, 0.6849], ["O", 0.7351, 0.531, 0.9046], ["Y", 0.8182, 0.7375, 0.8852], ["N", 0.3296, 0.4219, 0.8601], ["Y", 0.8358, 0.589, 0.7965], ["N", 0.3167, 0.3197, 0.7441], ["O", 0.0057, 0.9095, 0.8534], ["N", 0.2632, 0.0036, 0.8292], ["Si", 0.4502, 0.7973, 0.8099], ["N", 0.6057, 0.8446, 0.7928], ["Si", 0.9834, 0.0128, 0.8301], ["O", 0.9101, 0.4068, 0.9007], ["O", 0.5526, 0.0317, 0.9617], ["O", 0.9767, 0.2316, 0.8787], ["Si", 0.9033, 0.5726, 0.7118], ["O", 0.1628, 0.8883, 0.6362], ["Y", 0.0585, 0.9993, 0.6932], ["Y", 0.4091, 0.0023, 0.7169], ["Si", 0.655, 0.6764, 0.9483], ["O", 0.0079, 0.9333, 0.7446], ["O", 0.725, 0.1654, 0.8591], ["Si", 0.6918, 0.2262, 0.8288], ["O", 0.9671, 0.8478, 0.9165], ["O", 0.7956, 0.1006, 0.6395], ["N", 0.5223, 0.5233, 0.6386], ["O", 0.908, 0.4463, 0.7919], ["O", 0.768, 0.2741, 0.7493], ["O", 0.9889, 0.0021, 0.9616], ["N", 0.6501, 0.8152, 0.9616], ["Y", 0.4968, 0.2958, 0.6747], ["Si", 0.6662, 0.8232, 0.7008], ["O", 0.2158, 0.206, 0.916], ["Si", 0.0435, 0.4037, 0.887], ["O", 0.2549, 0.6699, 0.7476], ["O", 0.4006, 0.9082, 0.6515], ["O", 0.1653, 0.7163, 0.9241], ["O", 0.1125, 0.1713, 0.827], ["Si", 0.0716, 0.8234, 0.7432], ["Si", 0.8256, 0.0978, 0.867], ["O", 0.6858, 0.3624, 0.6397], ["N", 0.0263, 0.3253, 0.7653], ["O", 0.2058, 0.4618, 0.7123], ["Si", 0.1609, 0.4838, 0.9485], ["Y", 0.1429, 0.6013, 0.787], ["N", 0.0152, 0.5154, 0.7133], ["O", 0.4001, 0.6741, 0.8723], ["O", 0.9773, 0.0062, 0.6427], ["Si", 0.3611, 0.48, 0.6541], ["O", 0.6591, 0.6854, 0.685], ["Si", 0.8262, 0.5115, 0.6495], ["N", 0.1558, 0.428, 0.9143], ["Si", 0.7584, 0.0108, 0.8012], ["Si", 0.9058, 0.8979, 0.7741], ["O", 0.8257, 0.1656, 0.9598], ["Si", 0.6616, 0.3386, 0.7402], ["Si", 0.393, 0.8163, 0.869], ["O", 0.2336, 0.9284, 0.7415], ["O", 0.429, 0.8855, 0.9018], ["Y", 0.385, 0.4497, 0.9054], ["N", 0.2316, 0.7978, 0.8703], ["O", 0.7906, 0.9929, 0.8941], ["O", 0.0206, 0.7062, 0.7671], ["O", 0.2736, 0.7299, 0.6937], ["N", 0.3541, 0.6363, 0.646], ["N", 0.2899, 0.0488, 0.6845], ["N", 0.8194, 0.6949, 0.9594], ["Si", 0.4447, 0.4004, 0.7682], ["O", 0.523, 0.1542, 0.8224], ["O", 0.6707, 0.1574, 0.9163], ["Y", 0.3311, 0.2415, 0.8396], ["O", 0.0239, 0.4935, 0.9604], ["O", 0.5798, 0.3693, 0.7671], ["O", 0.5275, 0.5221, 0.9588], ["O", 0.7266, 0.3817, 0.8381], ["N", 0.0139, 0.9256, 0.8023], ["O", 0.7808, 0.5066, 0.736], ["Y", 0.6152, 0.9136, 0.9256], ["Si", 0.8714, 0.2981, 0.778], ["N", 0.8119, 0.652, 0.6387], ["N", 0.0497, 0.7006, 0.8243], ["Y", 0.6855, 0.3326, 0.889], ["O", 0.9914, 0.7481, 0.7121], ["N", 0.1169, 0.5132, 0.858], ["O", 0.5353, 0.8402, 0.6873], ["N", 0.3255, 0.6297, 0.8163], ["O", 0.227, 0.3537, 0.6376], ["O", 0.4028, 0.1393, 0.6345], ["O", 0.6328, 0.7953, 0.7345], ["Y", 0.9663, 0.2937, 0.7199], ["Si", 0.2928, 0.5458, 0.8491], ["O", 0.6239, 0.6907, 0.9136], ["Si", 0.3897, 0.7693, 0.6684], ["Si", 0.4001, 0.9879, 0.8212], ["Si", 0.6247, 0.7328, 0.7676], ["O", 0.5018, 0.5693, 0.7691], ["O", 0.1422, 0.3362, 0.9635], ["Y", 0.0175, 0.1759, 0.9288], ["Y", 0.9401, 0.5906, 0.9273], ["Si", 0.2674, 0.3514, 0.7127], ["N", 0.7731, 0.7336, 0.775], ["Si", 0.2576, 0.8494, 0.9056], ["N", 0.4808, 0.9067, 0.8399], ["N", 0.8293, 0.0102, 0.8362], ["O", 0.7009, 0.3249, 0.9612]]}, "definitions": "The barrier for holes is the channel's valence edge less the insulator's, and that for electrons is the insulator's conduction edge less the channel's. By our own rule, the glass's valence edge passes over one filled level for every 20 anions, which in oxides usually puts it 0.2 to 0.7 eV under the highest, and with nitrogen can put it further. Its conduction edge passes over up to as many empty levels that are spread over fewer than ten atoms.", "run_times": ["r²SCAN and HSE06 on the channel's crystal (4 atoms): 11 s on 16 vCPUs (Intel Xeon).", "melt, quench and vibrations of the glass with PET-MAD, 6 runs (115 atoms): 2,592 to 3,062 s each on 4 vCPUs (AMD EPYC).", "r²SCAN relaxation of the glass in the DFT code, 6 runs (115 atoms): 196 to 542 s each on 16 vCPUs (Intel Xeon).", "levels of the glass in the DFT code, once with HSE06 and twice with dielectric-dependent PBE0, 6 runs (115 atoms): 278 to 469 s each on 16 vCPUs (Intel Xeon).", "melt and quench of the insulator on the channel with PET-MAD, 10 runs (298 atoms): 813 to 1,959 s each on 16 vCPUs (AMD EPYC, Intel Xeon).", "r²SCAN relaxation of the stack in the DFT code, 10 runs (388 atoms): 328 to 979 s each on 16 vCPUs (Intel Xeon)."]}